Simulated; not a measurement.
{"formula": "BaSr4Ti5O15", "space_group": "P4/mmm", "property": "point defect", "of": {"defect": "O vacancy", "site": ["O", "2h", 0.5, 0.5, 0.2022]}, "method": {"name": "r²SCAN supercell at one k-point, searched from several starting structures in PBEsol, corrected for its size, and set against HSE06's band edges", "program": "VASP 6.6.1, with our DFT code for the band edges and the permittivity, and pydefect 0.10.1 for the correction", "known_error": "Seven anion vacancies' levels were 0.6 eV from measured ones on average; formation energies were 0.5 eV off for Schottky and Frenkel pairs, nearly all in halides, and a like calculation of neutral oxygen vacancies was 0.8 eV off."}, "notes": ["In such a compound of Ti, HSE06's gap may be too wide as well as too narrow, and the levels' depths err with it. The edges' error also passes into the formation energies of charged states, and of those with a shallow or localised carrier.", "The remaining notes are on the crystal's structure and ground state.", "The gap in r²SCAN is typically 20 to 30% too narrow, by our tests."], "caution": "Some of these results are doubtful; see the notes after them.", "values": {"host_band_gap_eV": 3.29, "stable_charges": [2, 1, 0], "further_charges_may_be_stable": true, "transition_levels": [{"charges": "+2/+1", "above_valence_band_eV": 3.29, "below_conduction_band_eV": 0.0, "kind": "shallow donor"}, {"charges": "+1/0", "above_valence_band_eV": 3.29, "below_conduction_band_eV": 0.0, "kind": "shallow donor"}], "formation_energy_with_fermi_level_at_valence_band_top_eV": {"+2": -6.59, "+1": -3.31, "0": -0.02}, "formation_energy_with_fermi_level_in_mid_gap_eV": -3.3, "growth_for_these_energies": {"favours_the_defect": "most", "chemical_potentials_from_elements_at_0_K_eV": {"O": -5.39}, "in_equilibrium_with": ["solid SrTiO₃ from the Materials Project", "solid Ti₂O from the Materials Project", "solid Sr₄Ti₃O₁₀ from the Materials Project"]}, "opposite_growth": {"chemical_potentials_from_elements_at_0_K_eV": {"O": -1.1}, "in_equilibrium_with": ["O₂ gas at 1000 K and 1 bar"], "adds_to_formation_energy_eV": 4.29}}, "structure": {"cell": {"a": 3.925, "c": 19.623}, "sites": [["Ba", "1a", 0, 0, 0], ["Sr", "2g", 0, 0, 0.2023], ["Sr", "2g", 0, 0, 0.4007], ["Ti", "1d", 0.5, 0.5, 0.5], ["Ti", "2h", 0.5, 0.5, 0.1033], ["Ti", "2h", 0.5, 0.5, 0.3015], ["O", "1c", 0.5, 0.5, 0], ["O", "2e", 0, 0.5, 0.5], ["O", "2h", 0.5, 0.5, 0.2022], ["O", "2h", 0.5, 0.5, 0.4007], ["O", "4i", 0, 0.5, 0.1046], ["O", "4i", 0, 0.5, 0.3015]], "relaxed_in": "r²SCAN", "starting_structure": "a calculated one from the Materials Project"}, "ground_state": {"method": "r²SCAN", "program": "our DFT code", "energy_above_hull_meV_per_atom": 3, "magnetic_order": "none"}, "notes_on_the_results": {"notes": ["The perfect crystal gains by a distortion that a defect or a carrier set off in another calculation, so it is probably unstable at 0 K, and these numbers are for the undistorted form.", "Charges from +2 to 0 were calculated, in a supercell of 125 atoms whose images lie 8.8 Å apart. There, at one mean-value k-point, away from Γ, VASP relaxed eight defect structures with PBEsol, and then, with r²SCAN, the best at each charge that the defect held. A relaxation stops, often at its first step in the second functional, once it is predicted to gain under 4 meV more in the first or 8 meV in the second, and that gain is counted. One that runs out of steps may have up to 50 meV left. The size correction (after Kumagai and Oba) uses a static permittivity taken as over 200. In our DFT code's perturbation theory with r²SCAN a polar vibration is imaginary, at 126i cm⁻¹, so the crystal has no static permittivity of its own, and that vibration is taken as real and very soft. Of three sites it is on the one that is lowest at a charge of +2, by 0.07 and 0.39 eV in PBEsol. Its other charges were started only there, and on another site its levels may differ. Of the six sites that O has, only three were calculated.", "Aligned by the mean electrostatic potential, HSE06's valence-band top lies 0.70 eV below r²SCAN's, and its conduction-band bottom 0.39 eV above r²SCAN's, whose gap is 2.21 eV with the supercell's settings. Unless it is said below, a deep level stays put while those edges move, so its depth changes by that edge's shift.", "The level (+2/+1) is shallow: no deeper state of its electron was found by a search that began in PBEsol, and a hydrogen-like model with a calculated band mass of 0.83 free-electron masses binds it by under 0.01 eV. The level (+1/0) is shallow: no deeper state of its electron was found by a search that began in PBEsol, and a hydrogen-like model with a calculated band mass of 0.83 free-electron masses binds it by under 0.01 eV.", "At a charge of +2, its 2 nearest Ti (at first 1.95 Å away) move about 0.2 Å outwards.", "These energies put the crystal 3 meV per atom above its competing phases of other formulas, which is within the functional's error, so it is taken as level with them, which narrows the chemical potentials' range or fixes them.", "No run was made at a negative charge, since the search stops where PBEsol shows no level of the defect's own for more electrons, so such a state isn't ruled out.", "O₂ is taken as no richer than at 1000 K and 1 bar, and all else is at 0 K. When neutral it costs about nothing, so it mixes freely with the host."]}, "run_times": {"this_property": ["Our DFT code, r²SCAN single point (25 atoms, 32 k-points): 8 s on 4 vCPUs (AMD EPYC).", "Our DFT code, HSE06 single point with band energies (25 atoms, 36 k-points, bands at 2 k-points): 91 s on 16 vCPUs (AMD EPYC).", "Our DFT code, r²SCAN single point with band energies (25 atoms, 98 k-points, bands at 4 k-points): 14 s on 4 vCPUs (AMD EPYC).", "Our DFT code, r²SCAN DFPT Γ-point phonons, permittivity and Born charges with their ground state (25 atoms, 50 k-points, further k-points of its own for the field's response): 89 s on 16 vCPUs (AMD EPYC).", "pydefect, finite-size charge corrections, 7 runs: 2 to 3 s each on 4 vCPUs, summing to 20 s.", "Its runs, timed or not, include those on the perfect crystal, and any on an element, but not those behind its hull of competing phases."]}}